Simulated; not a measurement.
{"material": "amorphous SiO₂/largely crystalline HfO₂ with an oxide layer of 50% Ga and 50% Sn", "family": "dipole layers between amorphous silica and largely crystalline hafnia", "design": {"dopant": "Sn", "codopant": "Ga", "share": 50}, "added_cations_1e14_per_cm2": {"Ga": 3.63, "Sn": 3.63}, "method": "Learned potentials made this structure. NEP89 quenched the two films, and PET-MAD relaxed them, and then, with every mass set to 25 u, melted the middle of the stack at 5000 K, held it at 3200 K for 4.5 ps, cooled it to 1400 K in 9 ps and then to 100 K, and relaxed it. r²SCAN at 500 eV (PAW, Γ point, dipole correction) then relaxed it for up to 12 steps, towards 0.12 eV/Å. Atoms tagged 0 stayed where the potentials put them, and those tagged 2 moved as one body. The undoped stacks' and crystalline oxides' values were calculated beforehand in the DFT code, with the same PAW files. A threshold shift is the vacuum step of a blank, which is the same stack with a layer of HfO₂, less this stack's.", "check_against_measurements": "This method missed its check: for six elements, differences between mean shifts were 0.32 V off, where 0.25 was allowed and predicting no change gives 0.44. That supports a large change's direction, and not its size. The other quantities are unchecked. No measured shift was compared for Ga. No measured shift was compared for Sn.", "limits": "There is no silicon channel, gate metal or fixed charge, and the layer was put at the interface by hand. The potentials have no explicit long-range electrostatics. PET-MAD's energies favour large dipoles more than r²SCAN's do, so it probably exaggerates differences between layers. The slab's free faces can set its gap. The melt's height is fixed by an assumed volume for each oxide, which the added thickness mostly repeats.", "note": "This is one small glass. Its step scatters from glass to glass by 0.6 to 1.2 V, depending on the layer, so only the mean of many is a prediction. A state's shares are as the DFT code divides it among the atoms, and another division would give other shares.", "zero_of_the_shifts": "The blank only adds HfO₂ to HfO₂, which should shift nothing, yet its vacuum step lies 0.26 ± 0.05 V from that of the stack with no layer, for an unknown cause. So the zero of these shifts is unsure by about that much, and those from the blank were mostly more negative than the measured ones.", "threshold_shift_of_all_cells_V": {"mean": 0.035, "standard_error": 0.071, "cells": 122, "mean_from_the_stack_with_no_layer": 0.296}, "r2SCAN": {"vacuum_step_hafnia_less_silica_eV": -0.9, "slab_gap_eV": 2.379, "highest_filled_state_shares": {"O": 0.95, "Si": 0.0, "Hf": 0.05, "Ga": 0.0, "Sn": 0.0}, "lowest_empty_state_shares": {"O": 0.57, "Si": 0.04, "Hf": 0.02, "Ga": 0.02, "Sn": 0.34}, "threshold_shift_V": -0.958, "largest_force_left_eV_per_angstrom": 0.084, "dopants": {"Ga": {"effective_coordination_number": 3.86, "oxygen_bond_angstrom": 1.853, "share_of_its_oxygens_on_Si": 0.27, "share_of_its_oxygens_on_Hf": 0.73}, "Sn": {"effective_coordination_number": 5.03, "oxygen_bond_angstrom": 2.036, "share_of_its_oxygens_on_Si": 0.44, "share_of_its_oxygens_on_Hf": 0.5}}, "Si_O_Si_bridges": 42, "oxygens_on_one_Si": 12, "O_O_bonds": 0}, "structure_from_the_learned_potentials": {"cell_angstrom": [10.5, 10.5, 29.0], "elements": "O O Si O Si O O O O O Si Si O O O O O O O Si O O Si O O O O O Si O O O O Si O Si O Si O O Si O O O Si O O O Si O Si Si Si Si Si O O O O O O O O O Si Si Si Si O Si O Si Hf O O O Hf Hf O O O O O O Hf Hf O O O O O O O O O O O O O O O Hf Hf O O Hf Hf O O Hf Hf O O O Hf O O Hf Hf Hf O Hf O O O O O Hf O O Hf Hf O Hf O O O O Hf Hf O O Hf Hf O O O O O Ga Sn O O O Ga O Sn O O O Ga O Sn Ga Sn O", "tags": "0001001101111000001110110011010100000101011001001011111111001111100000001122122121212221211112212222221121111222212211221121211222112111121211121111111111111111111111", "positions_angstrom": [[3.497, 2.172, 6.307], [4.709, 10.22, 8.634], [0.591, 2.062, 8.669], [7.224, 2.42, 9.266], [2.102, 1.363, 6.317], [1.678, 7.81, 5.209], [0.698, 1.936, 10.282], [3.228, 3.758, 11.832], [9.574, 1.588, 8.325], [8.867, 0.627, 10.551], [6.903, 3.924, 9.718], [8.879, 5.365, 11.312], [5.702, 4.108, 10.816], [1.025, 2.388, 5.652], [9.637, 4.157, 6.4], [4.038, 8.484, 5.861], [7.383, 0.137, 8.276], [5.687, 0.768, 6.467], [5.339, 7.686, 10.533], [4.394, 4.857, 11.473], [9.849, 6.371, 10.506], [10.448, 8.305, 8.942], [4.744, 1.011, 9.669], [8.378, 4.218, 10.305], [1.365, 6.654, 7.59], [8.922, 6.267, 8.021], [7.915, 8.02, 9.88], [2.448, 7.971, 9.834], [2.509, 8.99, 5.967], [0.609, 10.203, 11.734], [2.26, 10.498, 5.442], [3.438, 1.314, 10.653], [4.19, 7.248, 8.238], [8.236, 1.189, 9.144], [9.948, 6.637, 5.674], [6.011, 10.142, 7.608], [7.526, 5.428, 5.98], [3.925, 7.224, 9.812], [5.747, 3.474, 6.382], [4.475, 10.028, 12.689], [4.978, 2.168, 6.922], [8.186, 10.094, 15.866], [7.719, 3.344, 13.566], [4.911, 2.234, 8.565], [9.001, 5.64, 6.529], [7.479, 6.155, 11.602], [5.216, 6.1, 6.342], [1.629, 1.094, 7.866], [9.307, 3.297, 13.316], [0.963, 3.523, 8.029], [6.895, 7.582, 11.088], [9.257, 7.257, 9.277], [5.666, 0.68, 12.462], [3.432, 2.196, 12.072], [9.514, 0.114, 16.556], [3.695, 5.722, 10.315], [2.319, 9.576, 14.542], [4.879, 2.078, 12.772], [6.573, 4.87, 8.435], [2.074, 9.091, 7.52], [0.402, 0.01, 15.74], [5.904, 0.7, 10.819], [9.861, 1.977, 12.55], [6.785, 0.534, 13.575], [10.261, 1.043, 11.303], [6.244, 4.941, 6.828], [4.938, 7.596, 6.87], [1.471, 7.997, 8.515], [6.199, 8.6, 7.142], [1.042, 6.544, 5.991], [1.518, 5.007, 5.707], [0.704, 3.779, 6.427], [1.229, 6.422, 18.368], [7.876, 5.143, 20.08], [6.364, 6.518, 21.975], [9.864, 3.994, 21.786], [6.288, 3.676, 19.754], [8.114, 5.402, 22.268], [8.11, 9.281, 23.721], [8.15, 9.878, 19.927], [6.364, 3.993, 21.784], [7.808, 7.423, 16.897], [2.864, 6.517, 21.977], [9.63, 1.65, 17.161], [4.613, 5.403, 22.267], [1.112, 0.155, 22.253], [8.117, 6.842, 23.788], [3.045, 5.374, 18.083], [9.863, 1.274, 21.967], [5.863, 8.875, 15.046], [6.471, 7.429, 19.128], [7.459, 2.285, 19.091], [4.577, 5.367, 20.217], [4.611, 9.282, 23.725], [4.614, 6.842, 23.791], [10.056, 9.868, 17.919], [6.361, 9.245, 21.772], [4.612, 4.028, 23.737], [9.864, 6.52, 21.966], [4.611, 1.586, 23.782], [9.864, 9.248, 21.77], [6.364, 7.992, 23.358], [7.898, 7.886, 15.059], [4.655, 10.236, 20.126], [2.864, 9.243, 21.771], [7.0, 4.252, 15.183], [8.059, 6.007, 18.274], [1.435, 8.046, 19.646], [5.765, 9.926, 17.406], [1.112, 5.402, 22.266], [9.864, 7.99, 23.353], [1.114, 4.029, 23.738], [1.113, 1.586, 23.784], [2.216, 4.843, 14.464], [2.864, 7.991, 23.358], [2.862, 1.269, 21.966], [4.218, 0.437, 15.558], [6.313, 9.398, 19.303], [9.863, 2.736, 23.366], [6.363, 2.735, 23.364], [8.263, 4.412, 16.907], [2.844, 3.936, 19.673], [8.112, 4.028, 23.74], [1.333, 5.336, 20.076], [2.862, 3.993, 21.782], [0.386, 5.109, 17.145], [2.68, 10.355, 17.744], [4.612, 0.153, 22.252], [1.108, 6.841, 23.788], [6.363, 1.27, 21.97], [1.116, 1.086, 17.972], [4.818, 6.293, 18.559], [8.113, 1.586, 23.786], [2.856, 9.446, 19.602], [1.088, 0.054, 19.952], [4.038, 7.263, 15.098], [4.009, 8.179, 18.336], [1.112, 9.281, 23.724], [3.906, 9.001, 16.42], [8.113, 0.156, 22.252], [6.916, 2.205, 16.115], [5.086, 4.369, 15.329], [9.995, 8.936, 19.691], [2.863, 2.735, 23.362], [9.687, 4.678, 12.511], [1.898, 7.893, 16.751], [4.501, 2.843, 19.602], [4.679, 5.774, 12.818], [2.393, 1.396, 13.09], [0.858, 8.651, 15.458], [4.881, 8.026, 13.339], [9.719, 7.11, 18.862], [1.876, 2.19, 16.206], [3.085, 7.919, 12.381], [3.89, 5.449, 14.577], [1.561, 2.644, 18.949], [1.053, 3.997, 15.722], [10.011, 3.33, 14.764], [7.344, 6.095, 14.556], [9.855, 7.988, 14.776], [8.102, 2.651, 17.472], [6.141, 4.94, 18.073], [6.289, 0.393, 15.565], [2.553, 0.991, 14.974], [2.368, 9.742, 12.469], [6.729, 8.348, 12.527]]}, "structure_after_r2SCAN": {"cell_angstrom": [10.5, 10.5, 29.0], "elements": "O O Si O Si O O O O O Si Si O O O O O O O Si O O Si O O O O O Si O O O O Si O Si O Si O O Si O O O Si O O O Si O Si Si Si Si Si O O O O O O O O O Si Si Si Si O Si O Si Hf O O O Hf Hf O O O O O O Hf Hf O O O O O O O O O O O O O O O Hf Hf O O Hf Hf O O Hf Hf O O O Hf O O Hf Hf Hf O Hf O O O O O Hf O O Hf Hf O Hf O O O O Hf Hf O O Hf Hf O O O O O Ga Sn O O O Ga O Sn O O O Ga O Sn Ga Sn O", "tags": "0001001101111000001110110011010100000101011001001011111111001111100000001122122121212221211112212222221121111222212211221121211222112111121211121111111111111111111111", "positions_angstrom": [[3.497, 2.172, 6.307], [4.709, 10.22, 8.634], [0.591, 2.062, 8.669], [7.225, 2.416, 9.248], [2.102, 1.363, 6.317], [1.678, 7.81, 5.209], [0.697, 1.91, 10.278], [3.175, 3.715, 11.733], [9.574, 1.588, 8.325], [8.859, 0.576, 10.52], [6.902, 3.912, 9.707], [8.892, 5.342, 11.286], [5.679, 4.069, 10.778], [1.025, 2.388, 5.652], [9.637, 4.157, 6.4], [4.038, 8.484, 5.861], [7.383, 0.137, 8.276], [5.687, 0.768, 6.467], [5.334, 7.637, 10.532], [4.349, 4.804, 11.393], [9.859, 6.364, 10.496], [10.448, 8.305, 8.942], [4.726, 1.01, 9.643], [8.385, 4.203, 10.278], [1.365, 6.654, 7.59], [8.922, 6.267, 8.021], [7.914, 8.007, 9.86], [2.453, 7.983, 9.827], [2.509, 8.99, 5.967], [0.593, 10.139, 11.666], [2.26, 10.498, 5.442], [3.395, 1.269, 10.58], [4.19, 7.248, 8.238], [8.236, 1.189, 9.144], [9.948, 6.637, 5.674], [6.011, 10.142, 7.608], [7.526, 5.428, 5.98], [3.913, 7.204, 9.807], [5.747, 3.474, 6.382], [4.444, 9.94, 12.528], [4.978, 2.168, 6.922], [8.099, 10.091, 15.637], [7.633, 3.356, 13.402], [4.911, 2.234, 8.565], [9.001, 5.64, 6.529], [7.483, 6.124, 11.558], [5.216, 6.1, 6.342], [1.629, 1.094, 7.866], [9.229, 3.252, 13.236], [0.963, 3.523, 8.029], [6.901, 7.552, 11.06], [9.262, 7.254, 9.273], [5.593, 0.643, 12.389], [3.349, 2.153, 11.993], [9.455, 0.092, 16.282], [3.67, 5.684, 10.235], [2.29, 9.494, 14.398], [4.784, 2.02, 12.711], [6.573, 4.87, 8.435], [2.074, 9.091, 7.52], [0.296, 0.003, 15.382], [5.891, 0.721, 10.769], [9.807, 1.934, 12.493], [6.716, 0.489, 13.485], [10.251, 0.993, 11.272], [6.244, 4.941, 6.828], [4.938, 7.596, 6.87], [1.471, 7.997, 8.515], [6.199, 8.6, 7.142], [1.042, 6.544, 5.991], [1.518, 5.007, 5.707], [0.704, 3.779, 6.427], [1.164, 6.428, 18.112], [7.798, 5.148, 19.77], [6.296, 6.503, 21.667], [9.796, 3.98, 21.477], [6.215, 3.684, 19.441], [8.046, 5.387, 21.959], [8.042, 9.266, 23.413], [8.086, 9.866, 19.62], [6.296, 3.978, 21.475], [7.836, 7.485, 16.658], [2.796, 6.502, 21.669], [9.572, 1.603, 16.95], [4.546, 5.388, 21.959], [1.044, 0.14, 21.945], [8.049, 6.828, 23.479], [2.95, 5.321, 17.752], [9.795, 1.259, 21.659], [5.716, 8.846, 14.913], [6.378, 7.389, 18.796], [7.415, 2.296, 18.844], [4.516, 5.384, 19.882], [4.543, 9.267, 23.417], [4.546, 6.827, 23.482], [10.019, 9.791, 17.597], [6.293, 9.231, 21.464], [4.544, 4.014, 23.428], [9.796, 6.505, 21.657], [4.544, 1.572, 23.474], [9.796, 9.234, 21.462], [6.297, 7.977, 23.05], [7.792, 7.901, 14.817], [4.573, 10.211, 19.838], [2.796, 9.228, 21.463], [6.828, 4.226, 15.012], [8.02, 6.005, 17.976], [1.351, 8.038, 19.391], [5.673, 9.938, 17.225], [1.045, 5.388, 21.958], [9.796, 7.975, 23.044], [1.046, 4.014, 23.43], [1.045, 1.571, 23.476], [2.046, 4.835, 14.287], [2.796, 7.977, 23.05], [2.795, 1.254, 21.658], [4.116, 0.433, 15.358], [6.251, 9.347, 19.078], [9.796, 2.721, 23.057], [6.295, 2.72, 23.055], [8.21, 4.4, 16.636], [2.79, 3.926, 19.374], [8.044, 4.013, 23.432], [1.293, 5.333, 19.792], [2.794, 3.978, 21.474], [0.218, 5.13, 16.939], [2.564, 10.334, 17.467], [4.544, 0.138, 21.943], [1.041, 6.826, 23.479], [6.295, 1.255, 21.661], [1.023, 1.087, 17.778], [4.737, 6.258, 18.193], [8.045, 1.572, 23.478], [2.782, 9.424, 19.318], [1.006, 0.04, 19.672], [3.974, 7.144, 15.015], [3.876, 8.135, 18.074], [1.044, 9.266, 23.416], [3.761, 8.977, 16.178], [8.045, 0.141, 21.944], [6.823, 2.2, 15.938], [4.898, 4.186, 15.115], [9.928, 8.913, 19.4], [2.795, 2.72, 23.053], [9.688, 4.644, 12.483], [1.757, 7.864, 16.498], [4.438, 2.84, 19.281], [4.624, 5.719, 12.731], [2.302, 1.342, 12.969], [0.724, 8.615, 15.202], [4.851, 7.901, 13.257], [9.658, 7.086, 18.618], [1.79, 2.187, 16.042], [3.068, 7.83, 12.299], [3.742, 5.362, 14.46], [1.45, 2.647, 18.743], [0.932, 3.974, 15.581], [9.891, 3.231, 14.695], [7.049, 6.119, 14.449], [9.743, 7.962, 14.457], [8.075, 2.652, 17.229], [6.074, 4.919, 17.713], [6.175, 0.385, 15.451], [2.424, 0.951, 14.838], [2.374, 9.663, 12.337], [6.729, 8.294, 12.507]]}, "run_times": ["melt and quench of 2 cells with the learned potential PET-MAD, 64 runs (166 atoms): 2,485 to 5,979 s each on 4 vCPUs (AMD EPYC, Intel Xeon).", "r²SCAN relaxation, 128 runs (166 atoms): 150 to 1,558 s each on 16 vCPUs (AMD EPYC, Intel Xeon).", "HSE06 single point, 4 runs (166 atoms): 434 to 637 s each on 16 vCPUs (AMD EPYC)."]}